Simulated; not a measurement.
{"material": "amorphous Nd₀.₉Al₀.₁O₁.₅ on GaN", "family": "amorphous insulators on GaN and silicon carbide", "design": {"channel": "GaN", "host": "Nd", "guest": "Al", "share": 0.1, "nitrogen": 0}, "what": "one periodic stack of amorphous Nd₀.₉Al₀.₁O₁.₅ and GaN(0001), with two interfaces", "formula": "Al4Ga120Nd36H18N120O69", "method": "Quenched from the melt with the learned potential PET-MAD, and partly relaxed in r²SCAN (our DFT code) with the channel's inner planes held. The barriers use this stack's line-up, HSE06 edges for the channel, and dielectric-dependent PBE0 edges for the vibrating glass. The channel is two mirrored halves, whose backs are capped with hydrogen and face each other across a gap.", "check_against_measurements": {"summary": "Barriers for holes were compared with 18 photoemission values from three groups, mostly of simple oxides on GaN. A change of insulator within one group's values was 0.63 eV off, against 1.03 eV for predicting no change, but among the metal oxides alone it was hardly better than predicting no change. Barriers for electrons failed the same check (1.6 eV off, no better than no change), and oxynitrides, the interface's own dipole and the other properties are unchecked.", "properties": {"barrier for holes": {"bar": "missed, with an error in a change of 0.63 eV, where 0.5 was allowed and predicting no change gives 1.03", "least_change_taken_as_resolved": "0.65 eV"}}, "failed": {"barrier for electrons": "an error in a change of 1.63 eV, against a bar of 0.50 and 1.60 for predicting no change"}}, "known_limit": "Against 12 measured cases on GaN and SiC, ten of this method's conduction edges were within about 0.8 eV, as often high as low. MgO's was about 3 eV too low, and that of an oxide of Al and Ti 1.5 eV too high. So a change in the barrier for electrons between insulators was no better than predicting none. Where our DFT code holds a lanthanide's 4f shell in the core, it uses pslibrary's PAW files with an added f projector. That projector was set by agreement with VASP, so a repeat in VASP isn't wholly independent.", "caveats": ["The learned potential treated Nd as La. DFT has Nd with its 4f shell in the core, so the edges leave out any 4f levels.", "By our own rule, a cell is partly crystallised if its cations' strongest Bragg peak is over half a perfect crystal's. Glassy ones have 0.15 to 0.4 of it, and some lie between.", "The hybrid's gaps of these glasses can miss those of real films by about 2 eV either way. Silica's is 9.9 eV against a measured 8.9 (Afanas'ev and Stesmans, 2000), and MgO's barriers on GaN are 2.3 eV for holes and 0.1 for electrons, against a measured 1.2 and 2.8 (Supardan and colleagues, 2019)."], "quench_ps": 13.8, "partly_crystallised": false, "strongest_bragg_peak_of_the_cations": 0.309, "barriers_ev": {"electrons": 2.009, "holes": 0.075}, "r2scan_gap_at_one_k_point_ev": 1.54, "largest_force_left_ev_angstrom": 1.109, "structure_from_learned_potential": {"lattice_angstrom": [[9.567, 5.524, 0.0], [-9.567, 5.524, 0.0], [0.0, 0.0, 47.933]], "sites_fractional": [["Ga", 0.0053, 0.5009, 0.5852], ["Ga", 0.1564, 0.8232, 0.5892], ["Ga", 0.999, 0.0026, 0.5863], ["Ga", 0.1735, 0.3366, 0.5887], ["Ga", 0.3394, 0.6673, 0.588], ["Ga", 0.3312, 0.1614, 0.5789], ["Ga", 0.5077, 0.4959, 0.5848], ["Ga", 0.6638, 0.8307, 0.5847], ["Ga", 0.498, 0.0013, 0.587], ["Ga", 0.6696, 0.3315, 0.5883], ["Ga", 0.8318, 0.6697, 0.5757], ["Ga", 0.8301, 0.1641, 0.5742], ["N", 0.1715, 0.6669, 0.5728], ["N", 0.3248, 0.9905, 0.5732], ["N", 0.1667, 0.1678, 0.5727], ["N", 0.3392, 0.4993, 0.5733], ["N", 0.5004, 0.8365, 0.5726], ["N", 0.502, 0.3246, 0.5715], ["N", 0.6645, 0.6674, 0.5695], ["N", 0.8314, 0.9966, 0.5707], ["N", 0.6633, 0.1661, 0.571], ["N", 0.8342, 0.5009, 0.5724], ["N", 0.0006, 0.838, 0.5715], ["N", 0.0023, 0.3317, 0.5717], ["Ga", 0.1687, 0.6678, 0.532], ["Ga", 0.332, 0.9967, 0.5312], ["Ga", 0.1655, 0.1677, 0.531], ["Ga", 0.3338, 0.5005, 0.5321], ["Ga", 0.4992, 0.8333, 0.5318], ["Ga", 0.5015, 0.3336, 0.5305], ["Ga", 0.6642, 0.6667, 0.5292], ["Ga", 0.8329, 0.9964, 0.5297], ["Ga", 0.6627, 0.1663, 0.53], ["Ga", 0.8334, 0.4974, 0.5305], ["Ga", 0.0034, 0.8364, 0.5304], ["Ga", 0.0038, 0.3362, 0.5302], ["N", 0.0, 0.5, 0.5178], ["N", 0.1667, 0.8333, 0.5178], ["N", 0.0, 0.0, 0.5178], ["N", 0.1667, 0.3333, 0.5178], ["N", 0.3333, 0.6667, 0.5178], ["N", 0.3333, 0.1667, 0.5178], ["N", 0.5, 0.5, 0.5178], ["N", 0.6667, 0.8333, 0.5178], ["N", 0.5, 0.0, 0.5178], ["N", 0.6667, 0.3333, 0.5178], ["N", 0.8333, 0.6667, 0.5178], ["N", 0.8333, 0.1667, 0.5178], ["Ga", 0.0, 0.5, 0.477], ["Ga", 0.1667, 0.8333, 0.477], ["Ga", 0.0, 0.0, 0.477], ["Ga", 0.1667, 0.3333, 0.477], ["Ga", 0.3333, 0.6667, 0.477], ["Ga", 0.3333, 0.1667, 0.477], ["Ga", 0.5, 0.5, 0.477], ["Ga", 0.6667, 0.8333, 0.477], ["Ga", 0.5, 0.0, 0.477], ["Ga", 0.6667, 0.3333, 0.477], ["Ga", 0.8333, 0.6667, 0.477], ["Ga", 0.8333, 0.1667, 0.477], ["N", 0.1667, 0.6667, 0.4636], ["N", 0.3333, 1.0, 0.4636], ["N", 0.1667, 0.1667, 0.4636], ["N", 0.3333, 0.5, 0.4636], ["N", 0.5, 0.8333, 0.4636], ["N", 0.5, 0.3333, 0.4636], ["N", 0.6667, 0.6667, 0.4636], ["N", 0.8333, 1.0, 0.4636], ["N", 0.6667, 0.1667, 0.4636], ["N", 0.8333, 0.5, 0.4636], ["N", 0.0, 0.8333, 0.4636], ["N", 1.0, 0.3333, 0.4636], ["Ga", 0.1667, 0.6667, 0.4228], ["Ga", 0.3333, 1.0, 0.4228], ["Ga", 0.1667, 0.1667, 0.4228], ["Ga", 0.3333, 0.5, 0.4228], ["Ga", 0.5, 0.8333, 0.4228], ["Ga", 0.5, 0.3333, 0.4228], ["Ga", 0.6667, 0.6667, 0.4228], ["Ga", 0.8333, 1.0, 0.4228], ["Ga", 0.6667, 0.1667, 0.4228], ["Ga", 0.8333, 0.5, 0.4228], ["Ga", 0.0, 0.8333, 0.4228], ["Ga", 1.0, 0.3333, 0.4228], ["N", 0.0, 0.5, 0.4095], ["N", 0.1667, 0.8333, 0.4095], ["N", 0.0, 0.0, 0.4095], ["N", 0.1667, 0.3333, 0.4095], ["N", 0.3333, 0.6667, 0.4095], ["N", 0.3333, 0.1667, 0.4095], ["N", 0.5, 0.5, 0.4095], ["N", 0.6667, 0.8333, 0.4095], ["N", 0.5, 0.0, 0.4095], ["N", 0.6667, 0.3333, 0.4095], ["N", 0.8333, 0.6667, 0.4095], ["N", 0.8333, 0.1667, 0.4095], ["Ga", 0.0, 0.5, 0.3686], ["Ga", 0.1667, 0.8333, 0.3686], ["Ga", 0.0, 0.0, 0.3686], ["Ga", 0.1667, 0.3333, 0.3686], ["Ga", 0.3333, 0.6667, 0.3686], ["Ga", 0.3333, 0.1667, 0.3686], ["Ga", 0.5, 0.5, 0.3686], ["Ga", 0.6667, 0.8333, 0.3686], ["Ga", 0.5, 0.0, 0.3686], ["Ga", 0.6667, 0.3333, 0.3686], ["Ga", 0.8333, 0.6667, 0.3686], ["Ga", 0.8333, 0.1667, 0.3686], ["N", 0.1667, 0.6667, 0.3553], ["N", 0.3333, 1.0, 0.3553], ["N", 0.1667, 0.1667, 0.3553], ["N", 0.3333, 0.5, 0.3553], ["N", 0.5, 0.8333, 0.3553], ["N", 0.5, 0.3333, 0.3553], ["N", 0.6667, 0.6667, 0.3553], ["N", 0.8333, 1.0, 0.3553], ["N", 0.6667, 0.1667, 0.3553], ["N", 0.8333, 0.5, 0.3553], ["N", 0.0, 0.8333, 0.3553], ["N", 1.0, 0.3333, 0.3553], ["H", 0.3333, 1.0, 0.334], ["H", 0.1667, 0.1667, 0.334], ["H", 0.3333, 0.5, 0.334], ["H", 0.5, 0.8333, 0.334], ["H", 0.6667, 0.6667, 0.334], ["H", 0.6667, 0.1667, 0.334], ["H", 0.8333, 0.5, 0.334], ["H", 0.0, 0.8333, 0.334], ["H", 1.0, 0.3333, 0.334], ["Ga", 0.0083, 0.5003, 0.9975], ["Ga", 0.163, 0.8421, 0.0005], ["Ga", 0.0021, 0.0047, 0.0006], ["Ga", 0.1801, 0.3326, 0.0001], ["Ga", 0.3432, 0.6651, 0.9995], ["Ga", 0.3321, 0.1634, 0.0157], ["Ga", 0.5029, 0.4951, 0.9997], ["Ga", 0.6721, 0.8316, 0.999], ["Ga", 0.4977, 0.995, 0.9989], ["Ga", 0.6681, 0.3259, 0.9988], ["Ga", 0.8317, 0.6597, 0.9999], ["Ga", 0.8383, 0.1684, 0.9991], ["N", 0.1728, 0.6727, 0.011], ["N", 0.335, 0.9967, 0.0151], ["N", 0.1651, 0.1641, 0.0165], ["N", 0.3397, 0.4997, 0.0139], ["N", 0.5054, 0.8334, 0.0129], ["N", 0.5041, 0.33, 0.0147], ["N", 0.667, 0.663, 0.013], ["N", 0.8341, 0.0009, 0.0132], ["N", 0.6672, 0.1612, 0.0126], ["N", 0.8362, 0.4934, 0.0121], ["N", 0.9943, 0.8325, 0.0136], ["N", 0.0092, 0.3344, 0.0119], ["Ga", 0.1673, 0.6665, 0.0531], ["Ga", 0.3339, 0.9942, 0.0563], ["Ga", 0.1614, 0.1665, 0.0568], ["Ga", 0.3342, 0.5003, 0.0543], ["Ga", 0.5012, 0.833, 0.0537], ["Ga", 0.5061, 0.3387, 0.0559], ["Ga", 0.6672, 0.6673, 0.0539], ["Ga", 0.8324, 1.0, 0.0539], ["Ga", 0.667, 0.1658, 0.0536], ["Ga", 0.8345, 0.4993, 0.0535], ["Ga", 0.9987, 0.8331, 0.0543], ["Ga", 0.0007, 0.3337, 0.0534], ["N", 0.0, 0.5, 0.0675], ["N", 0.1667, 0.8333, 0.0675], ["N", 0.0, 0.0, 0.0675], ["N", 0.1667, 0.3333, 0.0675], ["N", 0.3333, 0.6667, 0.0675], ["N", 0.3333, 0.1667, 0.0675], ["N", 0.5, 0.5, 0.0675], ["N", 0.6667, 0.8333, 0.0675], ["N", 0.5, 0.0, 0.0675], ["N", 0.6667, 0.3333, 0.0675], ["N", 0.8333, 0.6667, 0.0675], ["N", 0.8333, 0.1667, 0.0675], ["Ga", 0.0, 0.5, 0.1084], ["Ga", 0.1667, 0.8333, 0.1084], ["Ga", 0.0, 0.0, 0.1084], ["Ga", 0.1667, 0.3333, 0.1084], ["Ga", 0.3333, 0.6667, 0.1084], ["Ga", 0.3333, 0.1667, 0.1084], ["Ga", 0.5, 0.5, 0.1084], ["Ga", 0.6667, 0.8333, 0.1084], ["Ga", 0.5, 0.0, 0.1084], ["Ga", 0.6667, 0.3333, 0.1084], ["Ga", 0.8333, 0.6667, 0.1084], ["Ga", 0.8333, 0.1667, 0.1084], ["N", 0.1667, 0.6667, 0.1217], ["N", 0.3333, 1.0, 0.1217], ["N", 0.1667, 0.1667, 0.1217], ["N", 0.3333, 0.5, 0.1217], ["N", 0.5, 0.8333, 0.1217], ["N", 0.5, 0.3333, 0.1217], ["N", 0.6667, 0.6667, 0.1217], ["N", 0.8333, 1.0, 0.1217], ["N", 0.6667, 0.1667, 0.1217], ["N", 0.8333, 0.5, 0.1217], ["N", 0.0, 0.8333, 0.1217], ["N", 1.0, 0.3333, 0.1217], ["Ga", 0.1667, 0.6667, 0.1626], ["Ga", 0.3333, 1.0, 0.1626], ["Ga", 0.1667, 0.1667, 0.1626], ["Ga", 0.3333, 0.5, 0.1626], ["Ga", 0.5, 0.8333, 0.1626], ["Ga", 0.5, 0.3333, 0.1626], ["Ga", 0.6667, 0.6667, 0.1626], ["Ga", 0.8333, 1.0, 0.1626], ["Ga", 0.6667, 0.1667, 0.1626], ["Ga", 0.8333, 0.5, 0.1626], ["Ga", 0.0, 0.8333, 0.1626], ["Ga", 1.0, 0.3333, 0.1626], ["N", 0.0, 0.5, 0.1759], ["N", 0.1667, 0.8333, 0.1759], ["N", 0.0, 0.0, 0.1759], ["N", 0.1667, 0.3333, 0.1759], ["N", 0.3333, 0.6667, 0.1759], ["N", 0.3333, 0.1667, 0.1759], ["N", 0.5, 0.5, 0.1759], ["N", 0.6667, 0.8333, 0.1759], ["N", 0.5, 0.0, 0.1759], ["N", 0.6667, 0.3333, 0.1759], ["N", 0.8333, 0.6667, 0.1759], ["N", 0.8333, 0.1667, 0.1759], ["Ga", 0.0, 0.5, 0.2167], ["Ga", 0.1667, 0.8333, 0.2167], ["Ga", 0.0, 0.0, 0.2167], ["Ga", 0.1667, 0.3333, 0.2167], ["Ga", 0.3333, 0.6667, 0.2167], ["Ga", 0.3333, 0.1667, 0.2167], ["Ga", 0.5, 0.5, 0.2167], ["Ga", 0.6667, 0.8333, 0.2167], ["Ga", 0.5, 0.0, 0.2167], ["Ga", 0.6667, 0.3333, 0.2167], ["Ga", 0.8333, 0.6667, 0.2167], ["Ga", 0.8333, 0.1667, 0.2167], ["N", 0.1667, 0.6667, 0.2301], ["N", 0.3333, 1.0, 0.2301], ["N", 0.1667, 0.1667, 0.2301], ["N", 0.3333, 0.5, 0.2301], ["N", 0.5, 0.8333, 0.2301], ["N", 0.5, 0.3333, 0.2301], ["N", 0.6667, 0.6667, 0.2301], ["N", 0.8333, 1.0, 0.2301], ["N", 0.6667, 0.1667, 0.2301], ["N", 0.8333, 0.5, 0.2301], ["N", 0.0, 0.8333, 0.2301], ["N", 1.0, 0.3333, 0.2301], ["H", 0.3333, 1.0, 0.2514], ["H", 0.1667, 0.1667, 0.2514], ["H", 0.3333, 0.5, 0.2514], ["H", 0.5, 0.8333, 0.2514], ["H", 0.6667, 0.6667, 0.2514], ["H", 0.6667, 0.1667, 0.2514], ["H", 0.8333, 0.5, 0.2514], ["H", 0.0, 0.8333, 0.2514], ["H", 1.0, 0.3333, 0.2514], ["O", 0.6128, 0.7412, 0.7828], ["O", 0.7117, 0.1276, 0.8058], ["Nd", 0.7721, 0.3062, 0.77], ["O", 0.3533, 0.824, 0.8981], ["Nd", 0.1642, 0.2488, 0.8168], ["O", 0.2727, 0.4395, 0.7831], ["O", 0.845, 0.1787, 0.96], ["O", 0.6411, 0.3401, 0.8514], ["O", 0.5006, 0.0352, 0.624], ["O", 0.1592, 0.8855, 0.9629], ["O", 0.891, 0.423, 0.8122], ["Nd", 0.074, 0.6318, 0.7279], ["O", 0.2337, 0.1098, 0.7893], ["O", 0.6165, 0.0052, 0.8614], ["Nd", 0.8771, 0.6033, 0.8659], ["Nd", 0.102, 0.8916, 0.8165], ["O", 0.7162, 0.3252, 0.6247], ["Nd", 0.2175, 0.9343, 0.8853], ["O", 0.3673, 0.6784, 0.6258], ["Nd", 0.0856, 0.9936, 0.7453], ["O", 0.0223, 0.331, 0.6762], ["O", 0.3382, 0.1611, 0.9098], ["Nd", 0.2017, 0.2708, 0.6835], ["O", 0.3188, 0.7415, 0.7363], ["O", 0.726, 0.6085, 0.8297], ["O", 0.7824, 0.0194, 0.6588], ["Nd", 0.9175, 0.2433, 0.6384], ["O", 0.0405, 0.4371, 0.7572], ["O", 0.0254, 0.179, 0.7719], ["Nd", 0.2226, 0.7408, 0.9429], ["O", 0.2887, 0.8159, 0.6758], ["Al", 0.1346, 0.3472, 0.7578], ["Nd", 0.4723, 0.0178, 0.8144], ["Nd", 0.8146, 0.2576, 0.8475], ["O", 0.4306, 0.6984, 0.8579], ["O", 0.6693, 0.5232, 0.9021], ["Nd", 0.4317, 0.6144, 0.7288], ["Nd", 0.8509, 0.5722, 0.6412], ["O", 0.9501, 0.1406, 0.8425], ["Nd", 0.1978, 0.5618, 0.8752], ["O", 0.3396, 0.5253, 0.681], ["Nd", 0.8239, 0.4708, 0.9334], ["O", 0.8492, 0.7808, 0.661], ["O", 0.0257, 0.5122, 0.9586], ["Nd", 0.12, 0.5879, 0.8008], ["O", 0.363, 0.6593, 0.961], ["O", 0.6261, 0.4035, 0.7892], ["O", 0.5789, 0.4906, 0.6184], ["Al", 0.6073, 0.4274, 0.8244], ["O", 0.0348, 0.0617, 0.7011], ["O", 0.0171, 0.0419, 0.9629], ["O", 0.433, 0.3959, 0.8319], ["Nd", 0.7767, 0.6575, 0.7787], ["Nd", 0.4618, 0.3594, 0.88], ["Nd", 0.0483, 0.2389, 0.9356], ["O", 0.6443, 0.4767, 0.6736], ["O", 0.0498, 0.8161, 0.7151], ["Nd", 0.6583, 0.9979, 0.9368], ["O", 0.7117, 0.0696, 0.7435], ["O", 0.5081, 0.4561, 0.9625], ["O", 0.8308, 0.6489, 0.9616], ["Nd", 0.9333, 0.8501, 0.9372], ["O", 0.0532, 0.7429, 0.7784], ["O", 0.6164, 0.8282, 0.9022], ["Nd", 0.5121, 0.8944, 0.6572], ["O", 0.3622, 0.7901, 0.8042], ["Nd", 0.4447, 0.6244, 0.8144], ["O", 0.5134, 0.1348, 0.7688], ["Nd", 0.8289, 0.9412, 0.8667], ["O", 0.5759, 0.5268, 0.7384], ["O", 0.0008, 0.4869, 0.6229], ["O", 0.1017, 0.6908, 0.8465], ["Nd", 0.5061, 0.6108, 0.932], ["Al", 0.829, 0.9057, 0.6424], ["Nd", 0.1756, 0.5803, 0.6582], ["O", 0.3228, 0.1078, 0.7261], ["O", 0.2264, 0.3094, 0.9642], ["Nd", 0.1351, 0.9065, 0.6697], ["O", 0.1553, 0.3376, 0.626], ["Nd", 0.3947, 0.2107, 0.954], ["O", 0.6034, 0.7678, 0.6939], ["Nd", 0.7781, 0.6453, 0.709], ["O", 0.0298, 0.7192, 0.9118], ["O", 0.1791, 0.4605, 0.8351], ["Nd", 0.4211, 0.2879, 0.7594], ["Nd", 0.5375, 0.6018, 0.6541], ["O", 0.9121, 0.8904, 0.8014], ["O", 0.9295, 0.4273, 0.8872], ["O", 0.4648, 0.9806, 0.9607], ["Nd", 0.7996, 0.9989, 0.7078], ["O", 0.6373, 0.2972, 0.9603], ["O", 0.3241, 0.457, 0.9003], ["Nd", 0.45, 0.9889, 0.7301], ["O", 0.3078, 0.0319, 0.8455], ["O", 0.8356, 0.525, 0.7421], ["Al", 0.5027, 0.847, 0.8785], ["O", 0.5706, 0.082, 0.687], ["O", 0.9763, 0.02, 0.6231], ["Nd", 0.5313, 0.2312, 0.6592], ["O", 0.0951, 0.7861, 0.6248], ["O", 0.9753, 0.5956, 0.6787], ["O", 0.9905, 0.8677, 0.8657], ["O", 0.6857, 0.8328, 0.9601], ["O", 0.6732, 0.8112, 0.6223], ["O", 0.2988, 0.1463, 0.6595], ["Nd", 0.784, 0.9837, 0.7825], ["O", 0.9074, 0.0393, 0.9095], ["O", 0.8339, 0.8547, 0.741], ["O", 0.2438, 0.3523, 0.7305]]}, "structure_after_r2scan": {"lattice_angstrom": [[9.567, 5.524, 0.0], [-9.567, 5.524, 0.0], [0.0, 0.0, 47.933]], "sites_fractional": [["Ga", 0.0021, 0.4997, 0.587], ["Ga", 0.1461, 0.8182, 0.5895], ["Ga", 0.9948, 0.0004, 0.5868], ["Ga", 0.1754, 0.3376, 0.5878], ["Ga", 0.3391, 0.6683, 0.5891], ["Ga", 0.3284, 0.1612, 0.5802], ["Ga", 0.5159, 0.506, 0.5843], ["Ga", 0.6611, 0.8346, 0.5853], ["Ga", 0.4931, 0.0018, 0.5883], ["Ga", 0.6696, 0.3334, 0.5898], ["Ga", 0.8101, 0.6583, 0.5833], ["Ga", 0.8284, 0.1662, 0.576], ["N", 0.1691, 0.6648, 0.5736], ["N", 0.3196, 0.9894, 0.5735], ["N", 0.1635, 0.1653, 0.5724], ["N", 0.3419, 0.5021, 0.5734], ["N", 0.4972, 0.8389, 0.573], ["N", 0.4998, 0.3272, 0.5731], ["N", 0.6616, 0.6764, 0.568], ["N", 0.8293, 0.999, 0.571], ["N", 0.6606, 0.1667, 0.5718], ["N", 0.8327, 0.5005, 0.5731], ["N", 0.9867, 0.8292, 0.5731], ["N", 0.0017, 0.3327, 0.572], ["Ga", 0.168, 0.6671, 0.5327], ["Ga", 0.331, 0.9961, 0.5319], ["Ga", 0.1648, 0.1668, 0.5312], ["Ga", 0.335, 0.5016, 0.5324], ["Ga", 0.4991, 0.8335, 0.5324], ["Ga", 0.5014, 0.3337, 0.5313], ["Ga", 0.6666, 0.6685, 0.5292], ["Ga", 0.8324, 0.9968, 0.5303], ["Ga", 0.6627, 0.1665, 0.5309], ["Ga", 0.8338, 0.4999, 0.532], ["Ga", 0.9988, 0.8328, 0.5322], ["Ga", 0.003, 0.3361, 0.5309], ["N", 0.0, 0.5, 0.5178], ["N", 0.1667, 0.8333, 0.5178], ["N", 0.0, 0.0, 0.5178], ["N", 0.1667, 0.3333, 0.5178], ["N", 0.3333, 0.6667, 0.5178], ["N", 0.3333, 0.1667, 0.5178], ["N", 0.5, 0.5, 0.5178], ["N", 0.6667, 0.8333, 0.5178], ["N", 0.5, 0.0, 0.5178], ["N", 0.6667, 0.3333, 0.5178], ["N", 0.8333, 0.6667, 0.5178], ["N", 0.8333, 0.1667, 0.5178], ["Ga", 0.0, 0.5, 0.477], ["Ga", 0.1667, 0.8333, 0.477], ["Ga", 0.0, 0.0, 0.477], ["Ga", 0.1667, 0.3333, 0.477], ["Ga", 0.3333, 0.6667, 0.477], ["Ga", 0.3333, 0.1667, 0.477], ["Ga", 0.5, 0.5, 0.477], ["Ga", 0.6667, 0.8333, 0.477], ["Ga", 0.5, 0.0, 0.477], ["Ga", 0.6667, 0.3333, 0.477], ["Ga", 0.8333, 0.6667, 0.477], ["Ga", 0.8333, 0.1667, 0.477], ["N", 0.1667, 0.6667, 0.4636], ["N", 0.3333, 1.0, 0.4636], ["N", 0.1667, 0.1667, 0.4636], ["N", 0.3333, 0.5, 0.4636], ["N", 0.5, 0.8333, 0.4636], ["N", 0.5, 0.3333, 0.4636], ["N", 0.6667, 0.6667, 0.4636], ["N", 0.8333, 1.0, 0.4636], ["N", 0.6667, 0.1667, 0.4636], ["N", 0.8333, 0.5, 0.4636], ["N", 0.0, 0.8333, 0.4636], ["N", 1.0, 0.3333, 0.4636], ["Ga", 0.1667, 0.6667, 0.4228], ["Ga", 0.3333, 1.0, 0.4228], ["Ga", 0.1667, 0.1667, 0.4228], ["Ga", 0.3333, 0.5, 0.4228], ["Ga", 0.5, 0.8333, 0.4228], ["Ga", 0.5, 0.3333, 0.4228], ["Ga", 0.6667, 0.6667, 0.4228], ["Ga", 0.8333, 1.0, 0.4228], ["Ga", 0.6667, 0.1667, 0.4228], ["Ga", 0.8333, 0.5, 0.4228], ["Ga", 0.0, 0.8333, 0.4228], ["Ga", 1.0, 0.3333, 0.4228], ["N", 0.0, 0.5, 0.4095], ["N", 0.1667, 0.8333, 0.4095], ["N", 0.0, 0.0, 0.4095], ["N", 0.1667, 0.3333, 0.4095], ["N", 0.3333, 0.6667, 0.4095], ["N", 0.3333, 0.1667, 0.4095], ["N", 0.5, 0.5, 0.4095], ["N", 0.6667, 0.8333, 0.4095], ["N", 0.5, 0.0, 0.4095], ["N", 0.6667, 0.3333, 0.4095], ["N", 0.8333, 0.6667, 0.4095], ["N", 0.8333, 0.1667, 0.4095], ["Ga", 0.0, 0.5, 0.3686], ["Ga", 0.1667, 0.8333, 0.3686], ["Ga", 0.0, 0.0, 0.3686], ["Ga", 0.1667, 0.3333, 0.3686], ["Ga", 0.3333, 0.6667, 0.3686], ["Ga", 0.3333, 0.1667, 0.3686], ["Ga", 0.5, 0.5, 0.3686], ["Ga", 0.6667, 0.8333, 0.3686], ["Ga", 0.5, 0.0, 0.3686], ["Ga", 0.6667, 0.3333, 0.3686], ["Ga", 0.8333, 0.6667, 0.3686], ["Ga", 0.8333, 0.1667, 0.3686], ["N", 0.1667, 0.6667, 0.3553], ["N", 0.3333, 1.0, 0.3553], ["N", 0.1667, 0.1667, 0.3553], ["N", 0.3333, 0.5, 0.3553], ["N", 0.5, 0.8333, 0.3553], ["N", 0.5, 0.3333, 0.3553], ["N", 0.6667, 0.6667, 0.3553], ["N", 0.8333, 1.0, 0.3553], ["N", 0.6667, 0.1667, 0.3553], ["N", 0.8333, 0.5, 0.3553], ["N", 0.0, 0.8333, 0.3553], ["N", 1.0, 0.3333, 0.3553], ["H", 0.3333, 1.0, 0.334], ["H", 0.1667, 0.1667, 0.334], ["H", 0.3333, 0.5, 0.334], ["H", 0.5, 0.8333, 0.334], ["H", 0.6667, 0.6667, 0.334], ["H", 0.6667, 0.1667, 0.334], ["H", 0.8333, 0.5, 0.334], ["H", 0.0, 0.8333, 0.334], ["H", 1.0, 0.3333, 0.334], ["Ga", 0.0122, 0.5051, 0.9965], ["Ga", 0.1631, 0.8411, 0.0004], ["Ga", 0.0033, 0.0058, 0.001], ["Ga", 0.1857, 0.3333, 0.9997], ["Ga", 0.3444, 0.6672, 0.9985], ["Ga", 0.3322, 0.1655, 0.0094], ["Ga", 0.5064, 0.5053, 0.9996], ["Ga", 0.6747, 0.8333, 0.9986], ["Ga", 0.5016, 0.9961, 0.9977], ["Ga", 0.6736, 0.3304, 0.9979], ["Ga", 0.8334, 0.6612, 0.9994], ["Ga", 0.8451, 0.1735, 0.9974], ["N", 0.1755, 0.6746, 0.0114], ["N", 0.338, 0.0001, 0.0139], ["N", 0.1672, 0.1651, 0.0167], ["N", 0.341, 0.5028, 0.014], ["N", 0.5073, 0.834, 0.0127], ["N", 0.505, 0.3333, 0.0125], ["N", 0.672, 0.6675, 0.0137], ["N", 0.8358, 0.0046, 0.0131], ["N", 0.6714, 0.1643, 0.0117], ["N", 0.8399, 0.4963, 0.0122], ["N", 0.9957, 0.8336, 0.0139], ["N", 0.0146, 0.3387, 0.0111], ["Ga", 0.1678, 0.6669, 0.0528], ["Ga", 0.3343, 0.9973, 0.055], ["Ga", 0.1641, 0.1665, 0.0563], ["Ga", 0.3342, 0.5009, 0.0541], ["Ga", 0.5013, 0.8332, 0.0532], ["Ga", 0.5037, 0.3363, 0.0545], ["Ga", 0.6681, 0.668, 0.0538], ["Ga", 0.8326, 0.0007, 0.0535], ["Ga", 0.6676, 0.1659, 0.0528], ["Ga", 0.8349, 0.4997, 0.0531], ["Ga", 0.9986, 0.8331, 0.0541], ["Ga", 0.0017, 0.3343, 0.0527], ["N", 0.0, 0.5, 0.0675], ["N", 0.1667, 0.8333, 0.0675], ["N", 0.0, 0.0, 0.0675], ["N", 0.1667, 0.3333, 0.0675], ["N", 0.3333, 0.6667, 0.0675], ["N", 0.3333, 0.1667, 0.0675], ["N", 0.5, 0.5, 0.0675], ["N", 0.6667, 0.8333, 0.0675], ["N", 0.5, 0.0, 0.0675], ["N", 0.6667, 0.3333, 0.0675], ["N", 0.8333, 0.6667, 0.0675], ["N", 0.8333, 0.1667, 0.0675], ["Ga", 0.0, 0.5, 0.1084], ["Ga", 0.1667, 0.8333, 0.1084], ["Ga", 0.0, 0.0, 0.1084], ["Ga", 0.1667, 0.3333, 0.1084], ["Ga", 0.3333, 0.6667, 0.1084], ["Ga", 0.3333, 0.1667, 0.1084], ["Ga", 0.5, 0.5, 0.1084], ["Ga", 0.6667, 0.8333, 0.1084], ["Ga", 0.5, 0.0, 0.1084], ["Ga", 0.6667, 0.3333, 0.1084], ["Ga", 0.8333, 0.6667, 0.1084], ["Ga", 0.8333, 0.1667, 0.1084], ["N", 0.1667, 0.6667, 0.1217], ["N", 0.3333, 1.0, 0.1217], ["N", 0.1667, 0.1667, 0.1217], ["N", 0.3333, 0.5, 0.1217], ["N", 0.5, 0.8333, 0.1217], ["N", 0.5, 0.3333, 0.1217], ["N", 0.6667, 0.6667, 0.1217], ["N", 0.8333, 1.0, 0.1217], ["N", 0.6667, 0.1667, 0.1217], ["N", 0.8333, 0.5, 0.1217], ["N", 0.0, 0.8333, 0.1217], ["N", 1.0, 0.3333, 0.1217], ["Ga", 0.1667, 0.6667, 0.1626], ["Ga", 0.3333, 1.0, 0.1626], ["Ga", 0.1667, 0.1667, 0.1626], ["Ga", 0.3333, 0.5, 0.1626], ["Ga", 0.5, 0.8333, 0.1626], ["Ga", 0.5, 0.3333, 0.1626], ["Ga", 0.6667, 0.6667, 0.1626], ["Ga", 0.8333, 1.0, 0.1626], ["Ga", 0.6667, 0.1667, 0.1626], ["Ga", 0.8333, 0.5, 0.1626], ["Ga", 0.0, 0.8333, 0.1626], ["Ga", 1.0, 0.3333, 0.1626], ["N", 0.0, 0.5, 0.1759], ["N", 0.1667, 0.8333, 0.1759], ["N", 0.0, 0.0, 0.1759], ["N", 0.1667, 0.3333, 0.1759], ["N", 0.3333, 0.6667, 0.1759], ["N", 0.3333, 0.1667, 0.1759], ["N", 0.5, 0.5, 0.1759], ["N", 0.6667, 0.8333, 0.1759], ["N", 0.5, 0.0, 0.1759], ["N", 0.6667, 0.3333, 0.1759], ["N", 0.8333, 0.6667, 0.1759], ["N", 0.8333, 0.1667, 0.1759], ["Ga", 0.0, 0.5, 0.2167], ["Ga", 0.1667, 0.8333, 0.2167], ["Ga", 0.0, 0.0, 0.2167], ["Ga", 0.1667, 0.3333, 0.2167], ["Ga", 0.3333, 0.6667, 0.2167], ["Ga", 0.3333, 0.1667, 0.2167], ["Ga", 0.5, 0.5, 0.2167], ["Ga", 0.6667, 0.8333, 0.2167], ["Ga", 0.5, 0.0, 0.2167], ["Ga", 0.6667, 0.3333, 0.2167], ["Ga", 0.8333, 0.6667, 0.2167], ["Ga", 0.8333, 0.1667, 0.2167], ["N", 0.1667, 0.6667, 0.2301], ["N", 0.3333, 1.0, 0.2301], ["N", 0.1667, 0.1667, 0.2301], ["N", 0.3333, 0.5, 0.2301], ["N", 0.5, 0.8333, 0.2301], ["N", 0.5, 0.3333, 0.2301], ["N", 0.6667, 0.6667, 0.2301], ["N", 0.8333, 1.0, 0.2301], ["N", 0.6667, 0.1667, 0.2301], ["N", 0.8333, 0.5, 0.2301], ["N", 0.0, 0.8333, 0.2301], ["N", 1.0, 0.3333, 0.2301], ["H", 0.3333, 1.0, 0.2514], ["H", 0.1667, 0.1667, 0.2514], ["H", 0.3333, 0.5, 0.2514], ["H", 0.5, 0.8333, 0.2514], ["H", 0.6667, 0.6667, 0.2514], ["H", 0.6667, 0.1667, 0.2514], ["H", 0.8333, 0.5, 0.2514], ["H", 0.0, 0.8333, 0.2514], ["H", 1.0, 0.3333, 0.2514], ["O", 0.6403, 0.7927, 0.7939], ["O", 0.7274, 0.1677, 0.8062], ["Nd", 0.7742, 0.3467, 0.7732], ["O", 0.3402, 0.8208, 0.8969], ["Nd", 0.1592, 0.2679, 0.8163], ["O", 0.2619, 0.4742, 0.7876], ["O", 0.8647, 0.1909, 0.9586], ["O", 0.6307, 0.3379, 0.8481], ["O", 0.4905, 0.0332, 0.6252], ["O", 0.1521, 0.8743, 0.9632], ["O", 0.8932, 0.4731, 0.8168], ["Nd", 0.0815, 0.6639, 0.7311], ["O", 0.2365, 0.1367, 0.7891], ["O", 0.6008, 0.9961, 0.8585], ["Nd", 0.893, 0.6186, 0.8586], ["Nd", 0.1207, 0.9214, 0.814], ["O", 0.7021, 0.3236, 0.6266], ["Nd", 0.2054, 0.927, 0.8823], ["O", 0.372, 0.6763, 0.6266], ["Nd", 0.077, 0.0027, 0.7469], ["O", 0.0462, 0.3355, 0.6768], ["O", 0.3132, 0.1473, 0.9075], ["Nd", 0.2163, 0.271, 0.6907], ["O", 0.3337, 0.7696, 0.7366], ["O", 0.7203, 0.6253, 0.8311], ["O", 0.787, 0.0248, 0.6608], ["Nd", 0.9426, 0.239, 0.6396], ["O", 0.0373, 0.4655, 0.7596], ["O", 0.0309, 0.2131, 0.7746], ["Nd", 0.2336, 0.7536, 0.9419], ["O", 0.291, 0.8046, 0.6744], ["Al", 0.1367, 0.3804, 0.7601], ["Nd", 0.4891, 0.0405, 0.8178], ["Nd", 0.8371, 0.2843, 0.8459], ["O", 0.4189, 0.6784, 0.8621], ["O", 0.5921, 0.4645, 0.9078], ["Nd", 0.4278, 0.6286, 0.7245], ["Nd", 0.8521, 0.5606, 0.6453], ["O", 0.9367, 0.1362, 0.8396], ["Nd", 0.1844, 0.5591, 0.8772], ["O", 0.3489, 0.5196, 0.6802], ["Nd", 0.8432, 0.4886, 0.9315], ["O", 0.8414, 0.773, 0.6604], ["O", 0.0321, 0.5284, 0.958], ["Nd", 0.1329, 0.6118, 0.8027], ["O", 0.3566, 0.6581, 0.9602], ["O", 0.6303, 0.4338, 0.7886], ["O", 0.6482, 0.546, 0.6135], ["Al", 0.6056, 0.4463, 0.824], ["O", 0.0244, 0.1001, 0.7103], ["O", 0.0212, 0.0434, 0.9639], ["O", 0.427, 0.4092, 0.8304], ["Nd", 0.7684, 0.6878, 0.779], ["Nd", 0.4395, 0.3126, 0.8739], ["Nd", 0.0709, 0.2339, 0.9345], ["O", 0.6385, 0.473, 0.6741], ["O", 0.0467, 0.8367, 0.7136], ["Nd", 0.6786, 0.999, 0.9372], ["O", 0.7048, 0.0796, 0.7453], ["O", 0.5237, 0.5034, 0.9623], ["O", 0.8362, 0.6514, 0.9613], ["Nd", 0.9389, 0.8532, 0.9385], ["O", 0.0898, 0.7739, 0.7775], ["O", 0.6124, 0.8337, 0.9016], ["Nd", 0.5143, 0.8952, 0.6575], ["O", 0.3672, 0.806, 0.8099], ["Nd", 0.4498, 0.6453, 0.8163], ["O", 0.5185, 0.1612, 0.7717], ["Nd", 0.8279, 0.9448, 0.8659], ["O", 0.5806, 0.569, 0.7422], ["O", 0.9949, 0.4737, 0.6246], ["O", 0.1199, 0.7231, 0.8465], ["Nd", 0.4839, 0.6073, 0.9266], ["Al", 0.8247, 0.9057, 0.6436], ["Nd", 0.1805, 0.5694, 0.6588], ["O", 0.3266, 0.1391, 0.7272], ["O", 0.2489, 0.3022, 0.9657], ["Nd", 0.1425, 0.8901, 0.669], ["O", 0.1707, 0.3428, 0.6249], ["Nd", 0.4428, 0.2838, 0.9457], ["O", 0.6039, 0.7694, 0.6904], ["Nd", 0.7786, 0.6653, 0.7104], ["O", 0.0199, 0.7262, 0.91], ["O", 0.1308, 0.4454, 0.8381], ["Nd", 0.4197, 0.3035, 0.7618], ["Nd", 0.5497, 0.6051, 0.654], ["O", 0.941, 0.921, 0.7934], ["O", 0.9197, 0.4447, 0.8857], ["O", 0.4788, 0.9704, 0.9597], ["Nd", 0.7903, 0.0083, 0.7097], ["O", 0.6581, 0.3186, 0.9594], ["O", 0.2649, 0.4375, 0.9065], ["Nd", 0.4613, 0.0147, 0.7336], ["O", 0.3221, 0.0679, 0.8458], ["O", 0.841, 0.5615, 0.7442], ["Al", 0.4922, 0.8428, 0.8779], ["O", 0.5647, 0.0767, 0.6889], ["O", 0.9687, 0.0237, 0.6234], ["Nd", 0.5267, 0.2216, 0.6616], ["O", 0.0791, 0.7731, 0.6249], ["O", 0.9945, 0.6042, 0.6814], ["O", 0.9898, 0.8755, 0.86], ["O", 0.6954, 0.8347, 0.9601], ["O", 0.6672, 0.8206, 0.6235], ["O", 0.294, 0.1362, 0.6626], ["Nd", 0.7985, 0.0221, 0.7845], ["O", 0.9127, 0.0331, 0.9088], ["O", 0.8213, 0.8612, 0.7405], ["O", 0.2536, 0.3876, 0.7342]]}, "definitions": "The barrier for holes is the channel's valence edge less the insulator's, and that for electrons is the insulator's conduction edge less the channel's. By our own rule, the glass's valence edge passes over one filled level for every 20 anions, which in oxides usually puts it 0.2 to 0.7 eV under the highest, and with nitrogen can put it further. Its conduction edge passes over up to as many empty levels that are spread over fewer than ten atoms.", "run_times": ["r²SCAN and HSE06 on the channel's crystal in our DFT code (4 atoms): 11 s on 16 vCPUs (Intel Xeon).", "melt, quench and vibrations of the glass with PET-MAD, 6 runs (95 atoms): 1,573 to 1,672 s each on 4 vCPUs (AMD EPYC).", "r²SCAN relaxation of the glass in our DFT code, 6 runs (95 atoms): 201 to 1,237 s each on 16 vCPUs (Intel Xeon).", "levels of the glass in our DFT code, once with HSE06 and twice with dielectric-dependent PBE0, 6 runs (95 atoms): 348 to 657 s each on 16 vCPUs (Intel Xeon).", "melt and quench of the insulator on the channel with PET-MAD, 10 runs (277 atoms): 1,190 to 2,598 s each on 16 vCPUs (AMD EPYC).", "r²SCAN relaxation of the stack in our DFT code, 10 runs (367 atoms): 561 to 1,844 s each on 16 vCPUs (Intel Xeon)."]}